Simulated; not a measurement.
{"formula": "NbFePd6", "space_group": "P4/mmm", "property": "altermagnetism and spin splitting", "method": {"name": "r²SCAN", "program": "dft", "known_error": "Its classing of a given order agreed with a second analysis for all 137 antiferromagnets in our tests, so it is as sure as the calculated order and structure."}, "notes": ["In the calculated order, spins are opposed in half of the Fe–Fe pairs at 3.91 Å and in all at 5.53 Å. The real crystal's pattern can be another.", "The remaining notes are on the crystal's structure and ground state.", "r²SCAN can give a metal moments that are too large, or that the real one lacks, and can choose the wrong order."], "caution": "The crystal's structure or ground state is in some doubt; see the notes after the results.", "structure": {"cell": {"a": 3.912, "c": 7.767}, "sites": [["Nb", "1a", 0, 0, 0], ["Fe", "1b", 0, 0, 0.5], ["Pd", "1c", 0.5, 0.5, 0], ["Pd", "1d", 0.5, 0.5, 0.5], ["Pd", "4i", 0, 0.5, 0.249]], "relaxed_in": "r²SCAN", "starting_structure": "a calculated one from the Alexandria database"}, "values": {"is_altermagnet": false, "largest_spin_moment_within_a_sphere_μB": 3.59}, "ground_state": {"method": "r²SCAN", "program": "dft", "energy_above_hull_meV_per_atom": 0, "magnetic_order": "antiferromagnetic"}, "notes_on_the_results": {"notes": ["It isn't an altermagnet, since a translation takes one spin's atoms to the other's, which makes the two spins' bands the same at every k-point. None of the orders that were searched is one.", "The remaining notes are on the crystal's structure and ground state.", "In its magnetic order, a distortion strains the crystal by up to 0.3%, which is averaged out in the structure that is given."]}}